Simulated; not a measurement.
{"property": "adsorption energy beyond DFT", "adsorbate": "HfCl4", "adsorbate_name": "hafnium tetrachloride", "adsorbate_formula": "Cl4Hf", "surface": "bare TiN(100)", "series": ["Adsorption of compounds of Hf on bare TiN(100), changing the ligands", "Adsorption of the compounds MCl4 on bare TiN(100), changing the central atom M", "Adsorption of HfCl4 on the bare (100) faces of cubic nitrides and carbides, changing the compound", "Adsorption of HfCl4 on the metals, nitrides and oxides that meet in selective deposition, changing the surface"], "definition": "The energy of the slab with one adsorbate, less those of the relaxed clean slab and the free adsorbate, so that a negative one means binding. It has no zero-point, thermal or spin–orbit term.", "slab": "The slab was cut from the bulk crystal, with 4 atomic layers. The lowest 2 are held at the bulk's places. Its cell has 52 Ti and 52 N, and one adsorbate on one side, which is 0.86 per nm².", "structures": "A value beyond DFT is from single points on r²SCAN+rVV10's lattice and structures, and not at its own minimum. The structure with the adsorbate is the lowest found in which it stays whole, from poses that learned potentials proposed. Its Hf is bonded to 1 N of the surface; 4 of its Cl are each bonded to 1 Ti of the surface.", "methods": {"RPA": "Exact exchange and the RPA's correlation on PBEsol's orbitals, with PAW, cutoffs of 570 eV for the orbitals and 200 eV for the response, and the DFT code's own corrections for that cutoff and for the mesh. It takes the whole slab, without spin, in a cell 22 Å high, with a shifted 2×2 mesh, and the free adsorbate in a box. The slab has Fermi–Dirac smearing of 0.1 eV.", "the functionals": "Plane-wave PAW DFT, with a dipole correction and Gaussian smearing of 0.2 eV, extrapolated to none. r²SCAN+rVV10 relaxed the slabs at a cutoff of 570 eV with a shifted 2×2 mesh, and their energies are single points with a Γ-centred 3×3 mesh. rev-vdW-DF2 and vdW-DF2 each relaxed the lowest structure and its references again, with no search of its own (so a looser form may be lower in it) and with the slab scaled to its own lattice, at 510 eV (570 for vdW-DF2). The free adsorbate is in a box, at Γ with 0.01 eV of smearing. The DFT code's cutoffs are the middle of a smooth edge, and its single points have its search for lower electronic states. The slab's runs have no spin."}, "known_errors": {"beyond DFT": "This sort of face and adsorbate is unchecked against measurements. In tests of convergence alone, a finer mesh or a higher response cutoff moved the RPA by 0.01 eV (1%) on average.", "the functionals": "Against 5 measured energies of small molecules on RuO₂, IrO₂ and TiN, r²SCAN+rVV10 failed our check. It missed them by 0.47 eV on average (41% of their mean), mostly binding too strongly. The other methods' errors in the energies were 31% in rev-vdW-DF2, 17% in vdW-DF2 and 36% in RPBE. None of those adsorbates had Cl or Hf. Against the RPA on its own structures, on Cu, Ru, Mo and TiN, r²SCAN+rVV10 bound molecules more strongly by 0.42 eV on average (44%, in 38 cases), and atoms and radicals by 0.45 eV (12%, in 17). rev-vdW-DF2 did so by 21% and 13%. In 70 random cases, two searches that were at least as thorough as this one differed by over 0.05 eV in five (by up to 1.2 eV, or about 50%), and in a sixth only one of them found a minimum with the molecule whole. So a lower structure is missed in a few per cent or more. In 25 cases, 1.3 to 2 times the area moved the energy by 0.02 eV on average (1%), and 0.19 at most. On ten metallic faces two more held layers moved CO's and O's energies by 0.06 eV on average (2%), and by 0.13 at most. "}, "adsorption_energy_eV": {"RPA": -3.31, "r²SCAN+rVV10": -3.67, "rev-vdW-DF2": -3.2, "vdW-DF2": -2.63}, "agreement": "All the methods agree on the sign.", "structure": {"about": "In Å, from the slab's nearest atom, with z along the outward normal.", "cell_ang": [[10.77, 0.0, 0.0], [0.0, 10.77, 0.0], [0.0, 0.0, 27.0]], "adsorbate": ["Hf 0.00 0.00 2.02", "Cl -2.37 -0.47 2.41", "Cl -0.47 2.37 2.41", "Cl 2.37 0.47 2.41", "Cl 0.47 -2.37 2.41"], "nearest_atoms_of_the_slab": ["N 0.00 0.00 0.00", "Ti -2.18 -0.43 -0.19", "Ti 0.42 -2.18 -0.19", "Ti -0.43 2.18 -0.19", "Ti 2.18 0.43 -0.19", "N -4.18 -0.84 -0.19", "N 4.18 0.84 -0.19", "N -0.84 4.18 -0.19", "N 0.84 -4.18 -0.19", "N -2.51 1.67 -0.19", "N -1.67 -2.51 -0.19", "N 1.67 2.51 -0.19", "N 2.51 -1.67 -0.19", "Ti -2.92 3.73 -0.31"]}, "run_times": ["the RPA on PBEsol's orbitals, in the DFT code (109 atoms): 219 s on one H200.", "the RPA on PBEsol's orbitals, in the DFT code (104 atoms): 227 s on one H100.", "the RPA on PBEsol's orbitals, for the free adsorbate, in the DFT code (5 atoms): 23 s on one H100."]}